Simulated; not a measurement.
{"series": "Responses to fields and strains: AlN with 4 X on cation sites and 4 Zr on cation sites, in a cell of 48 formula units, as a film at 0% strain", "what_changes": "the element X", "about": "These values are gathered from the members' own records, and the series may have further members that aren't given here. A pair of members is compared in the methods that have both. The methods disagree on it if two put it in opposite orders, each by more than any stated margin, and it's otherwise too close to tell if one is within that margin. Signs are counted likewise. A percentage is null where the mean size is within the margin. Agreement between methods doesn't show that they're right.", "quantities": [{"quantity": "the wurtzite phase's static permittivity along c", "methods_and_checks": ["DFT, for one domain at 0 K, from structures that the learned potential PET-MAD proposed. Each functional has its own relaxations. Against measurements, the static permittivity of stress-free cells in r²SCAN+rVV10 had errors of −35 to +15% (9 values) in AlN and its alloys."], "members": [{"member": "Mg", "r²SCAN+rVV10": 11.14, "r²SCAN": 11.17, "PBEsol": 11.98, "LDA": 11.68}, {"member": "Ca", "r²SCAN+rVV10": 11.29, "r²SCAN": 11.33, "PBEsol": 12.11, "LDA": 11.83}, {"member": "Zn", "r²SCAN+rVV10": 11.69, "r²SCAN": 11.76, "PBEsol": 12.59, "LDA": 12.23}], "agreement": {"margin": 0.05, "all methods": {"on_each_member's_sign": {"agree": 3, "disagree": 0}, "on_each_pair's_order": {"agree": 3, "disagree": 0}}, "r²SCAN against r²SCAN+rVV10": {"on_each_member's_sign": {"agree": 3, "disagree": 0}, "on_each_pair's_order": {"agree": 3, "disagree": 0}, "mean_difference": 0.0467, "mean_absolute_difference_as_percent_of_the_mean_size": 0.4, "mean_absolute_difference_in_changes_between_members_as_percent_of_their_mean_size": 7.3}, "PBEsol against r²SCAN+rVV10": {"on_each_member's_sign": {"agree": 3, "disagree": 0}, "on_each_pair's_order": {"agree": 3, "disagree": 0}, "mean_difference": 0.853, "mean_absolute_difference_as_percent_of_the_mean_size": 7.5, "mean_absolute_difference_in_changes_between_members_as_percent_of_their_mean_size": 14.5}, "LDA against r²SCAN+rVV10": {"on_each_member's_sign": {"agree": 3, "disagree": 0}, "on_each_pair's_order": {"agree": 3, "disagree": 0}, "mean_difference": 0.54, "mean_absolute_difference_as_percent_of_the_mean_size": 4.7, "mean_absolute_difference_in_changes_between_members_as_percent_of_their_mean_size": 0.0}}}, {"quantity": "the wurtzite phase's e33, in C/m²", "methods_and_checks": ["DFT, for one domain at 0 K, from structures that the learned potential PET-MAD proposed. Each functional has its own relaxations. Against measurements, the constants e of stress-free cells in r²SCAN+rVV10 had errors of −13 to +24% (14 values) in AlN and its alloys."], "members": [{"member": "Mg", "r²SCAN+rVV10": 1.92, "r²SCAN": 1.86, "PBEsol": 2.01, "LDA": 2.1}, {"member": "Ca", "r²SCAN+rVV10": 1.73, "r²SCAN": 1.68, "PBEsol": 1.84, "LDA": 1.93}, {"member": "Zn", "r²SCAN+rVV10": 1.76, "r²SCAN": 1.7, "PBEsol": 1.87, "LDA": 1.95}], "agreement": {"margin": 0.015, "all methods": {"on_each_member's_sign": {"agree": 3, "disagree": 0}, "on_each_pair's_order": {"agree": 3, "disagree": 0}}, "r²SCAN against r²SCAN+rVV10": {"on_each_member's_sign": {"agree": 3, "disagree": 0}, "on_each_pair's_order": {"agree": 3, "disagree": 0}, "mean_difference": -0.0567, "mean_absolute_difference_as_percent_of_the_mean_size": 3.1, "mean_absolute_difference_in_changes_between_members_as_percent_of_their_mean_size": 5.3}, "PBEsol against r²SCAN+rVV10": {"on_each_member's_sign": {"agree": 3, "disagree": 0}, "on_each_pair's_order": {"agree": 3, "disagree": 0}, "mean_difference": 0.103, "mean_absolute_difference_as_percent_of_the_mean_size": 5.7, "mean_absolute_difference_in_changes_between_members_as_percent_of_their_mean_size": 10.5}, "LDA against r²SCAN+rVV10": {"on_each_member's_sign": {"agree": 3, "disagree": 0}, "on_each_pair's_order": {"agree": 3, "disagree": 0}, "mean_difference": 0.19, "mean_absolute_difference_as_percent_of_the_mean_size": 10.5, "mean_absolute_difference_in_changes_between_members_as_percent_of_their_mean_size": 10.5}}}, {"quantity": "the wurtzite phase's d33 with its plane clamped, in pm/V", "methods_and_checks": ["DFT, for one domain at 0 K, from structures that the learned potential PET-MAD proposed. Each functional has its own relaxations. Against measurements, the constants d of stress-free cells in r²SCAN+rVV10 had errors of −22 to +28% (9 values) in AlN and its alloys."], "members": [{"member": "Mg", "r²SCAN+rVV10": 6.31, "r²SCAN": 6.11, "PBEsol": 7.27, "LDA": 7.28}, {"member": "Ca", "r²SCAN+rVV10": 6.02, "r²SCAN": 5.82, "PBEsol": 7.0, "LDA": 7.06}, {"member": "Zn", "r²SCAN+rVV10": 5.46, "r²SCAN": 5.27, "PBEsol": 6.3, "LDA": 6.28}], "agreement": {"margin": 0.05, "all methods": {"on_each_member's_sign": {"agree": 3, "disagree": 0}, "on_each_pair's_order": {"agree": 3, "disagree": 0}}, "r²SCAN against r²SCAN+rVV10": {"on_each_member's_sign": {"agree": 3, "disagree": 0}, "on_each_pair's_order": {"agree": 3, "disagree": 0}, "mean_difference": -0.197, "mean_absolute_difference_as_percent_of_the_mean_size": 3.3, "mean_absolute_difference_in_changes_between_members_as_percent_of_their_mean_size": 1.2}, "PBEsol against r²SCAN+rVV10": {"on_each_member's_sign": {"agree": 3, "disagree": 0}, "on_each_pair's_order": {"agree": 3, "disagree": 0}, "mean_difference": 0.927, "mean_absolute_difference_as_percent_of_the_mean_size": 15.6, "mean_absolute_difference_in_changes_between_members_as_percent_of_their_mean_size": 16.5}, "LDA against r²SCAN+rVV10": {"on_each_member's_sign": {"agree": 3, "disagree": 0}, "on_each_pair's_order": {"agree": 3, "disagree": 0}, "mean_difference": 0.943, "mean_absolute_difference_as_percent_of_the_mean_size": 15.9, "mean_absolute_difference_in_changes_between_members_as_percent_of_their_mean_size": 25.9}}}, {"quantity": "the wurtzite phase's thickness coupling kt², in %", "methods_and_checks": ["DFT, for one domain at 0 K, from structures that the learned potential PET-MAD proposed. Each functional has its own relaxations. Against measurements, the coupling of stress-free cells in r²SCAN+rVV10 had errors of −4 to +94% (7 values) in AlN and its alloys."], "members": [{"member": "Mg", "r²SCAN+rVV10": 10.9, "r²SCAN": 10.3, "PBEsol": 12.1, "LDA": 12.9}, {"member": "Ca", "r²SCAN+rVV10": 9.5, "r²SCAN": 8.9, "PBEsol": 10.7, "LDA": 11.5}, {"member": "Zn", "r²SCAN+rVV10": 8.5, "r²SCAN": 7.9, "PBEsol": 9.5, "LDA": 10.1}], "agreement": {"margin": 0.15, "all methods": {"on_each_member's_sign": {"agree": 3, "disagree": 0}, "on_each_pair's_order": {"agree": 3, "disagree": 0}}, "r²SCAN against r²SCAN+rVV10": {"on_each_member's_sign": {"agree": 3, "disagree": 0}, "on_each_pair's_order": {"agree": 3, "disagree": 0}, "mean_difference": -0.6, "mean_absolute_difference_as_percent_of_the_mean_size": 6.2, "mean_absolute_difference_in_changes_between_members_as_percent_of_their_mean_size": 0.0}, "PBEsol against r²SCAN+rVV10": {"on_each_member's_sign": {"agree": 3, "disagree": 0}, "on_each_pair's_order": {"agree": 3, "disagree": 0}, "mean_difference": 1.13, "mean_absolute_difference_as_percent_of_the_mean_size": 11.8, "mean_absolute_difference_in_changes_between_members_as_percent_of_their_mean_size": 8.3}, "LDA against r²SCAN+rVV10": {"on_each_member's_sign": {"agree": 3, "disagree": 0}, "on_each_pair's_order": {"agree": 3, "disagree": 0}, "mean_difference": 1.87, "mean_absolute_difference_as_percent_of_the_mean_size": 19.4, "mean_absolute_difference_in_changes_between_members_as_percent_of_their_mean_size": 16.7}}}, {"quantity": "the wurtzite phase's C33, in GPa", "methods_and_checks": ["DFT, for one domain at 0 K, from structures that the learned potential PET-MAD proposed. Each functional has its own relaxations. Against measurements, the stiffness of stress-free cells in r²SCAN+rVV10 had errors of −16 to +14% (19 values) in AlN and its alloys."], "members": [{"member": "Mg", "r²SCAN+rVV10": 304.0, "r²SCAN": 304.0, "PBEsol": 277.0, "LDA": 288.0}, {"member": "Ca", "r²SCAN+rVV10": 288.0, "r²SCAN": 288.0, "PBEsol": 263.0, "LDA": 274.0}, {"member": "Zn", "r²SCAN+rVV10": 323.0, "r²SCAN": 322.0, "PBEsol": 296.0, "LDA": 310.0}], "agreement": {"margin": 1.5, "all methods": {"on_each_member's_sign": {"agree": 3, "disagree": 0}, "on_each_pair's_order": {"agree": 3, "disagree": 0}}, "r²SCAN against r²SCAN+rVV10": {"on_each_member's_sign": {"agree": 3, "disagree": 0}, "on_each_pair's_order": {"agree": 3, "disagree": 0}, "mean_difference": -0.333, "mean_absolute_difference_as_percent_of_the_mean_size": 0.1, "mean_absolute_difference_in_changes_between_members_as_percent_of_their_mean_size": 2.9}, "PBEsol against r²SCAN+rVV10": {"on_each_member's_sign": {"agree": 3, "disagree": 0}, "on_each_pair's_order": {"agree": 3, "disagree": 0}, "mean_difference": -26.3, "mean_absolute_difference_as_percent_of_the_mean_size": 8.6, "mean_absolute_difference_in_changes_between_members_as_percent_of_their_mean_size": 5.7}, "LDA against r²SCAN+rVV10": {"on_each_member's_sign": {"agree": 3, "disagree": 0}, "on_each_pair's_order": {"agree": 3, "disagree": 0}, "mean_difference": -14.3, "mean_absolute_difference_as_percent_of_the_mean_size": 4.7, "mean_absolute_difference_in_changes_between_members_as_percent_of_their_mean_size": 8.6}}}]}